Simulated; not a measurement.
{"formula": "CsTa3O6(SeO3)2", "space_group": "P-3m1", "property": "point defect", "of": {"defect": "interstitial O"}, "method": {"name": "HSE06 supercell at one k-point, with the atoms held where r²SCAN left them after a search in PBEsol, and corrected for its size", "program": "VASP 6.6.1, with our DFT code for the band gap and the permittivities, and pydefect 0.10.1 for the correction"}, "notes": ["Charges from +2 to −2 were calculated, in a supercell of 54 atoms whose images lie 9.6 Å apart. There, at one mean-value k-point, away from Γ, VASP relaxed 16 defect structures with PBEsol, and then, with r²SCAN, the best at each charge that the defect held. A relaxation stops, often at its first step in the second functional, once it is predicted to gain under 4 meV more in the first or 8 meV in the second, and that gain is counted. One that runs out of steps may have up to 50 meV left. The size correction (after Kumagai and Oba) uses a static permittivity of 8 to 61 by axis.", "Each charge's spin was chosen at a k-point that splits degenerate levels, and in PBEsol unless another came close there, so a higher one may be the true one. Only its likeliest places were calculated, so a lower one may have been missed. Only the nearest neighbours are listed, so longer bonds may be left out.", "The remaining notes are on the crystal's structure and ground state.", "In a wide-gap oxide of Ti, V, Nb, Ta, Mo or W, the gap in r²SCAN is typically 0 to 15% below the measured edge of absorption, by our tests."], "caution": "Some of these results are doubtful; see the notes after them.", "values": {"host_band_gap_eV": 4.14, "stable_charges": [2, 1, 0, -2], "transition_levels": [{"charges": "+2/+1", "above_valence_band_eV": 1.55, "below_conduction_band_eV": 2.6}, {"charges": "+1/0", "above_valence_band_eV": 1.73, "below_conduction_band_eV": 2.42}, {"charges": "0/-2", "above_valence_band_eV": 2.42, "below_conduction_band_eV": 1.73}]}, "structure": {"cell": {"a": 5.549, "c": 10.662}, "sites": [["Cs", "1a", 0, 0, 0], ["Ta", "1b", 0, 0, 0.5], ["Ta", "2d", "1/3", "2/3", 0.3016], ["Se", "2d", "1/3", "2/3", 0.7501], ["O", "6i", 0.1658, 0.8342, 0.3918], ["O", "6i", 0.4925, 0.5075, 0.8233]], "relaxed_in": "r²SCAN", "starting_structure": "a measured one from the Crystallography Open Database"}, "ground_state": {"method": "r²SCAN", "program": "our DFT code", "energy_above_hull_meV_per_atom": 0, "magnetic_order": "none"}, "notes_on_the_results": {"notes": ["VASP then ran HSE06 on five of the defect's structures and on the perfect cell, with the atoms held. Those are the states that were stable in r²SCAN or might become so, and the hybrid hasn't tested any other charge. The valence-band top is the perfect cell's highest level, moved by r²SCAN's step from its k-point to the true top, and the gap of 4.1 eV is HSE06's by our DFT code. These values leave out spin–orbit coupling, which narrows the ground state's gap by 0.08 eV.", "As the Fermi level rises through the gap, the defect's charge goes from +2 to +1, then 0, then −2. (+2/+1) lies 1.55 eV above the valence-band top and 2.60 eV below the conduction-band bottom. (+1/0) lies 1.73 eV above the valence-band top and 2.42 eV below the conduction-band bottom. (0/−2) lies 2.42 eV above the valence-band top and 1.73 eV below the conduction-band bottom. It takes more than one electron at once (negative U), and there the charge −1 lies 0.13 eV higher.", "Counting from the valence-band top, the study from r²SCAN's energies, in the same gap, has (+2/+1) at 1.51 eV; (+1/0) at 1.56 eV; (0/−2) at 2.36 eV.", "At a charge of −2, it has 1 Se at 1.69 Å and 1 Ta at 2.15 Å. At a charge of 0, it has 1 O at 1.46 Å, and one O atom has moved 0.7 Å away from it. At a charge of +1, with one unpaired electron and 93% of the atoms' spin on two O, it has 1 O at 1.33 Å, and one Se atom has moved 0.8 Å away from it. At a charge of +2, it has 1 O at 1.46 Å.", "At a charge of 0, HSE06 leaves a force of 1.2 eV/Å, net of any in the perfect cell, on an atom, so that state might gain up to some tenths of an eV by relaxing.", "At a charge of +2 at least one starting structure didn't settle, or rearranged the whole cell, and is left out. Not every starting structure settled in the search for a distortion that traps a hole at a charge of −2, so a lower state at a charge of −1 may have been missed.", "The charge +1 is stable by only 0.09 eV, which is within this method's error, so it may not be stable at all. In such a compound of Ta, HSE06's gap may be too wide as well as too narrow, and the levels' depths err with it."], "on_the_method": {"known_error": "This sort of defect wasn't checked systematically, but donors' levels deeper than 0.1 eV were 0.3 eV from measured ones on average, and anion vacancies' 0.5 eV."}}, "run_times": {"this_property": ["Our DFT code, r²SCAN single point (18 atoms, 48 k-points): 10 s on 4 vCPUs (Intel Xeon).", "Our DFT code, HSE06 single point with band energies (18 atoms, 36 k-points, bands at 1 k-point): 47 s on 16 vCPUs (AMD EPYC).", "Our DFT code, r²SCAN single point with band energies (18 atoms, 81 k-points, bands at 4 k-points): 12 s on 4 vCPUs (Intel Xeon).", "Our DFT code, r²SCAN DFPT Γ-point phonons, permittivity and Born charges with their ground state (18 atoms, 48 k-points, further k-points of its own for the field's response): 40 s on 16 vCPUs (AMD EPYC).", "pydefect, finite-size charge corrections, 26 runs: 2 to 7 s each on 4 vCPUs (AMD EPYC), summing to 72 s.", "Its runs, timed or not, include those on the perfect crystal, and the semilocal search for the defect's structures."]}}